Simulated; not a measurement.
{"formula": "La8S11", "space_group": "Cmcm", "property": "electric field gradients and quadrupole couplings", "method": {"name": "r²SCAN+rVV10", "program": "dft", "known_error": "In our tests on 74 crystals, 83 quadrupole couplings of various elements lay typically 10% from the measured ones, and within 25% four times in five, though small ones can be far off."}, "notes": ["The gradients are for atoms at rest. Vzz is the tensor's principal value of largest size. A coupling is the size of eQVzz/h, for the isotope's tabulated quadrupole moment Q (Stone, IAEA, INDC(NDS)-0833, 2021). A site's number counts its element's sites in the structure's order."], "caution": "Some of these results are doubtful; see the notes after them.", "structure": {"cell": {"a": 4.039, "b": 13.753, "c": 36.628}, "sites": [["La", "4a", 0, 0, 0], ["La", "4c", 0, 0.4926, 0.25], ["La", "8f", 0, 0.0202, 0.6329], ["La", "8f", 0, 0.2395, 0.183], ["La", "8f", 0, 0.2578, 0.5583], ["S", "4c", 0, 0.14, 0.25], ["S", "8f", 0, 0.0937, 0.0689], ["S", "8f", 0, 0.1168, 0.7038], ["S", "8f", 0, 0.3358, 0.1112], ["S", "8f", 0, 0.3533, 0.0158], ["S", "8f", 0, 0.4011, 0.6654]], "relaxed_in": "r²SCAN+rVV10", "starting_structure": "a guess, made by putting other elements into another crystal's structure, and relaxing or resizing it with learned potentials"}, "values": {"sites": {"La1": {"Vzz_1e21_V_per_m2": -7.34, "asymmetry": 0.22, "Vzz_axis": "at 28° to its shortest bond (to S)", "isotope": "139La", "quadrupole_coupling_size_MHz": 36.6, "highest_NQR_line_MHz": 7.8}, "La2": {"Vzz_1e21_V_per_m2": 10.4, "asymmetry": 0.93, "Vzz_axis": "along c", "isotope": "139La", "quadrupole_coupling_size_MHz": 51.8, "highest_NQR_line_MHz": 10.1}, "La3": {"Vzz_1e21_V_per_m2": -1.63, "asymmetry": 0.39, "Vzz_axis": "at 30° to its shortest bond (to S)", "isotope": "139La", "quadrupole_coupling_size_MHz": 8.11, "highest_NQR_line_MHz": 1.71}, "La4": {"Vzz_1e21_V_per_m2": -4.83, "asymmetry": 0.58, "Vzz_axis": "at 41° to its shortest bond (to S)", "isotope": "139La", "quadrupole_coupling_size_MHz": 24.0, "highest_NQR_line_MHz": 4.97}, "La5": {"Vzz_1e21_V_per_m2": -8.03, "asymmetry": 0.55, "Vzz_axis": "along a", "isotope": "139La", "quadrupole_coupling_size_MHz": 40.0, "highest_NQR_line_MHz": 8.3}, "S1": {"Vzz_1e21_V_per_m2": -1.91, "asymmetry": 0.32, "isotope": "33S", "quadrupole_coupling_size_MHz": 3.21, "highest_NQR_line_MHz": 1.63}, "S2": {"Vzz_1e21_V_per_m2": -1.52, "asymmetry": 0.2, "isotope": "33S", "quadrupole_coupling_size_MHz": 2.54, "highest_NQR_line_MHz": 1.28}, "S3": {"Vzz_1e21_V_per_m2": -2.24, "asymmetry": 0.03, "isotope": "33S", "quadrupole_coupling_size_MHz": 3.76, "highest_NQR_line_MHz": 1.88}, "S4": {"Vzz_1e21_V_per_m2": -1.84, "asymmetry": 0.25, "isotope": "33S", "quadrupole_coupling_size_MHz": 3.09, "highest_NQR_line_MHz": 1.56}, "S5": {"Vzz_1e21_V_per_m2": -0.76, "asymmetry": 0.19, "isotope": "33S", "quadrupole_coupling_size_MHz": 1.27, "highest_NQR_line_MHz": 0.64}, "S6": {"Vzz_1e21_V_per_m2": 2.14, "asymmetry": 0.26, "isotope": "33S", "quadrupole_coupling_size_MHz": 3.6, "highest_NQR_line_MHz": 1.82}}}, "ground_state": {"method": "r²SCAN+rVV10", "program": "dft", "energy_above_hull_meV_per_atom": 37, "magnetic_order": "none"}, "notes_on_the_results": {"notes": ["At S1, S2, S3, S4, S5 and S6, a coarser mesh of k-points may change the gradient by up to a quarter, or by 0.04 × 10²¹ V/m² where it is small.", "Where the asymmetry is near 1, Vzz's sign and axis say little.", "The remaining notes are on the crystal's structure and ground state.", "The ground state's Fermi level lies about 1.1 eV above a gap of about 1.5 eV, with 4 electrons between them for every 38 atoms."]}, "run_times": {"this_property": ["r²SCAN+rVV10 single point with electric field gradients, 2 runs (38 atoms): 50 s (60 k-points) and 64 s (108 k-points) on 16 vCPUs (Intel Xeon)."]}}